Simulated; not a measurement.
{"formula": "LaZnBiO", "space_group": "P4/nmm", "property": "Bader charges", "method": {"name": "r²SCAN, with Bader's analysis of the density", "program": "our DFT code", "known_error": "In our tests on over 100 crystals, our DFT code's and VASP's mean charges of an element differed by 0.01 e in the median, and by about 0.3 e at most, in perchlorates, where our DFT code's match a calculation with all the electrons."}, "notes": ["A Bader charge is not an oxidation state: in a salt it's usually smaller, and in an alloy it also counts how the atoms share the space.", "Our own script averages the atoms' charges, and gives any maximum of the density on a bond between two like atoms of a non-metal or metalloid to those atoms.", "The values leave out spin–orbit coupling.", "The remaining notes are on the crystal's structure and ground state.", "Without spin–orbit coupling, the gap in r²SCAN of a compound of Pb, Bi or Po can be far wider than the real one, as it is in PbTe and Bi₂Te₃.", "With spin–orbit coupling a gap in r²SCAN is usually too narrow, so it needn't be nearer the real one than the gap without."], "values": {"mean_charges_e": {"La": 1.98, "Zn": 0.31, "Bi": -0.93, "O": -1.37}, "mean_basin_volumes_Å3": {"La": 21.0, "Zn": 17.0, "Bi": 37.3, "O": 14.2}}, "structure": {"origin_choice": 2, "cell": {"a": 4.274, "c": 9.781}, "sites": [["La", "2c", 0.25, 0.25, 0.3839], ["Zn", "2a", 0.75, 0.25, 0], ["Bi", "2c", 0.25, 0.25, 0.8168], ["O", "2b", 0.75, 0.25, 0.5]], "relaxed_in": "r²SCAN", "starting_structure": "a calculated one from the Alexandria database"}, "ground_state": {"method": "r²SCAN", "program": "our DFT code", "energy_above_hull_meV_per_atom": 7, "magnetic_order": "none"}, "run_times": {"this_property": ["Our DFT code, r²SCAN single point with Bader charges (8 atoms, 216 k-points): 13 s on 4 vCPUs (AMD EPYC)."]}}